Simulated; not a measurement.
{"formula": "Ba2ZnB6O12", "space_group": "P-1", "property": "Seebeck coefficient against doping and temperature", "of": {"carriers": "electrons"}, "method": {"name": "Boltzmann equation at a constant relaxation time, on r²SCAN's bands with spin–orbit coupling", "program": "The DFT code and BoltzTraP2 26.3.1", "known_error": "In our only tests with gaps over 1 eV in r²SCAN, on three oxides and TiCoSb, whose gaps reach 2.2 eV, it fell short of all 14 measured coefficients, typically by a third. Our checks add no k-points between the lines that a note describes, so a value can occasionally be off by several times what they show, above all where many bands cross near an edge, as in a supercell."}, "notes": ["Each mass is that of one parabolic band with as many electrons and the same conductivity or Seebeck coefficient.", "The values without an axis are for grains of all orientations side by side. In so low a symmetry the axes are the conductivity's principal ones, which are found anew at each doping and temperature.", "While one sign of carrier conducts, the coefficient depends on how the relaxation time changes with energy, and not on its length. The second set of values has scattering in proportion to the density of states, which in doped crystals missed measurements by more, nearly always falling short, and sometimes had the wrong sign.", "The highest power factor is sought among the dopings of 10¹⁷ to 10²¹ per cm³ that give the coefficient the carriers' own sign, and leave the Fermi level within 0.5 eV of the gap.", "Doping only moves the Fermi level in the static crystal's bands, which is crude at 10²¹ per cm³. Phonon drag and polarons are left out, and whether the crystal can be so doped or so heated isn't calculated.", "The remaining notes are on the crystal's structure and ground state.", "The gap in r²SCAN is typically 20 to 30% too narrow, by our tests."], "structure": {"cell": {"a": 7.163, "b": 7.203, "c": 11.794, "alpha": 96.45, "beta": 94.33, "gamma": 119.74}, "sites": [["Ba", "2i", 0.1544, 0.3182, 0.4467], ["Ba", "2i", 0.2364, 0.4192, 0.7915], ["Zn", "2i", 0.3927, 0.8626, 0.086], ["B", "2i", 0.1226, 0.0488, 0.132], ["B", "2i", 0.1338, 0.8232, 0.8811], ["B", "2i", 0.2498, 0.4292, 0.1238], ["B", "2i", 0.2501, 0.9204, 0.3753], ["B", "2i", 0.3615, 0.8275, 0.6299], ["B", "2i", 0.4957, 0.2167, 0.6308], ["O", "2i", 0.0387, 0.3879, 0.1279], ["O", "2i", 0.0537, 0.8904, 0.3813], ["O", "2i", 0.0888, 0.9861, 0.8679], ["O", "2i", 0.1477, 0.8778, 0.1267], ["O", "2i", 0.1948, 0.6301, 0.6276], ["O", "2i", 0.2894, 0.2601, 0.1345], ["O", "2i", 0.2943, 0.7512, 0.3713], ["O", "2i", 0.3303, 0.0062, 0.6373], ["O", "2i", 0.3374, 0.86, 0.9054], ["O", "2i", 0.4127, 0.6174, 0.1072], ["O", "2i", 0.4266, 0.1296, 0.3756], ["O", "2i", 0.4612, 0.3799, 0.6265]], "relaxed_in": "r²SCAN", "starting_structure": "a measured one from the Crystallography Open Database"}, "values": {"net_doping_per_cm3": [1e+18, 1e+19, 1e+20, 1e+21], "seebeck_coefficient_microvolt_per_K": {"300 K": [-438, -245, -87, -15], "600 K": [-528, -331, -149, -29], "900 K": [-578, -380, -191, -40]}, "seebeck_coefficient_with_scattering_by_density_of_states_microvolt_per_K": {"300 K": [-391, -200, -53, -6], "600 K": [-476, -280, -102, -11], "900 K": [-525, -328, -141, -13]}, "seebeck_coefficient_by_axis_microvolt_per_K": {"best conducting": {"300 K": [-436, -242, -82, -19], "600 K": [-516, -319, -135, -38], "900 K": [-588, -391, -204, -52]}, "second": {"300 K": [-440, -247, -90, -18], "600 K": [-534, -338, -155, -34], "900 K": [-588, -391, -203, -44]}, "third": {"300 K": [-440, -247, -90, 8], "600 K": [-534, -338, -157, 11], "900 K": [-557, -358, -162, 6]}}, "conductivity_over_relaxation_time_1e18_per_ohm_m_s": {"300 K": [0.042, 0.41, 3.9, 22], "600 K": [0.038, 0.38, 3.6, 21], "900 K": [0.035, 0.35, 3.3, 20]}, "conductivity_over_relaxation_time_by_axis_1e18_per_ohm_m_s": {"best conducting": {"300 K": [0.047, 0.46, 4.2, 28], "600 K": [0.041, 0.41, 3.7, 28], "900 K": [0.035, 0.35, 3.4, 26]}, "second": {"300 K": [0.039, 0.39, 3.7, 27], "600 K": [0.037, 0.37, 3.6, 26], "900 K": [0.035, 0.35, 3.3, 25]}, "third": {"300 K": [0.039, 0.39, 3.7, 9.6], "600 K": [0.037, 0.37, 3.5, 9.5], "900 K": [0.034, 0.34, 3.0, 9.3]}}, "fermi_level_above_the_conduction_band_bottom_eV": {"300 K": [-0.07, 0.0, 0.11, 0.45], "600 K": [-0.19, -0.07, 0.09, 0.44], "900 K": [-0.34, -0.16, 0.05, 0.43]}, "conductivity_mass_in_electron_masses": {"300 K": [0.68, 0.68, 0.73, 1.3], "600 K": [0.73, 0.74, 0.78, 1.3], "900 K": [0.81, 0.81, 0.86, 1.4]}, "seebeck_mass_in_electron_masses": {"300 K": [0.65, 0.65, 0.66, 0.49], "600 K": [0.65, 0.65, 0.65, 0.48], "900 K": [0.64, 0.64, 0.64, 0.45]}, "highest_power_factor_over_relaxation_time_1e10_W_per_m_K2_s": {"300 K": 3.2, "600 K": 8.0, "900 K": 12}, "doping_at_that_power_factor_per_cm3": {"300 K": 4e+19, "600 K": 1e+20, "900 K": 1e+20}, "seebeck_coefficient_at_that_power_factor_microvolt_per_K": {"300 K": -134, "600 K": -152, "900 K": -164}, "gap_of_these_bands_eV": 4.84}, "ground_state": {"method": "r²SCAN", "program": "dft", "energy_above_hull_meV_per_atom": 11, "magnetic_order": "none"}, "notes_on_the_results": {"notes": ["The bands have a gap of 4.84 eV, against a gap of 4.84 eV without spin–orbit coupling.", "Within 0.3 eV of their bottom, the conduction bands have minima at Γ (one valley).", "The sums count the calculated bands' states within 1.2 eV of the band edges, with BoltzTraP2's limit on the Fermi function's argument (fd._FD_XMAX) set to 60. For the second set, our script finds the mean squared velocity at each energy in bins of 0.005 meV, on up to eight randomly shifted k-meshes.", "BoltzTraP2 interpolated the bands from 626 k-points that symmetry leaves distinct, and misses further points near the edges by about 1 meV. The crystal's lattice planes lie up to 11.6 Å apart, so each k-point near a band edge was put on a line of 12 across the zone, at right angles to those planes. As a check, the sums were repeated with lines of half as many, and with a Fourier series that is smoother from one line to the next, each time with other random shifts. That changes the given tables of Seebeck coefficients and conductivities by 1% or less, with a coefficient's size taken as at least 86 μV/K and at most 500."]}, "run_times": {"this_property": ["r²SCAN+SOC single point with band energies, 4 runs (42 atoms, 24 k-points): from 32 s (bands at 7 k-points) to 2.3 min (bands at 107 k-points) on 16 vCPUs (AMD EPYC), summing to 6.4 min.", "r²SCAN+SOC single point with band energies, 3 runs (42 atoms, 24 k-points, bands at 135 k-points): 3.5 to 8.0 min each on 16 vCPUs (Intel Xeon), summing to 18 min.", "BoltzTraP2, band interpolation and Boltzmann transport, 3 runs (42 atoms, 15 bands): from 19 s (335 irreducible k-points) to 25 s (626 irreducible k-points) on 4 vCPUs (Intel Xeon), summing to 65 s.", "BoltzTraP2, band interpolation and search for valleys (42 atoms, 15 bands, 227 irreducible k-points): 2 s on 4 vCPUs (AMD EPYC).", "Together these used 6.7 vCPU-hours."]}}